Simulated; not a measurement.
{"series": "Ions by the loss of X from Ge(OH)3X, in the gas", "what_changes": "the ligand X", "about": "These values are gathered from the members' own records, and the series may have further members that aren't given here. A pair of members is compared in the methods that have both. The methods disagree on it if two put it in opposite orders, each by more than any stated margin, and it's otherwise too close to tell if one is within that margin. Signs are counted likewise. A percentage is null where the mean size is within the margin. Agreement between methods doesn't show that they're right.", "quantities": [{"quantity": "the threshold at 0 K of dissociative attachment, with the electron on what is lost, in eV", "methods_and_checks": ["A threshold is the least energy that an electron has to bring for the parts at rest, with no barrier or resonance calculated, and a negative one means that the step gives out energy. Single points in PySCF, in a triple-zeta basis with diffuse functions (quadruple zeta for CCSD(T)), on ωB97X-D3(BJ) structures, with a shared spin–orbit shift and, unless the value is vertical, zero-point energy. A member may never have been made. Each ion has the lowest form that any start reached. Other isomers weren't searched for, and may lie lower. Thresholds of attachment aren't checked against measurements."], "members": [{"member": "e⁻ + GeH(OH)3 → Ge(OH)3 + H⁻ (X = H)", "ωB97M-V": 2.71, "PBE0-D3(BJ)": 2.77, "r²SCAN-D4": 2.65, "B2GP-PLYP-D3(BJ)": 2.95, "CCSD(T)": 2.88}, {"member": "e⁻ + GeMe(OH)3 → Ge(OH)3 + CH3⁻ (X = Me)", "ωB97M-V": 3.42, "PBE0-D3(BJ)": 3.45, "r²SCAN-D4": 3.3, "B2GP-PLYP-D3(BJ)": 3.5, "CCSD(T)": 3.51}, {"member": "e⁻ + GeF(OH)3 → Ge(OH)3 + F⁻ (X = F)", "ωB97M-V": 2.1, "PBE0-D3(BJ)": 2.07, "r²SCAN-D4": 2.05, "B2GP-PLYP-D3(BJ)": 2.12, "CCSD(T)": 2.27}, {"member": "e⁻ + GeCl(OH)3 → Ge(OH)3 + Cl⁻ (X = Cl)", "ωB97M-V": 0.51, "PBE0-D3(BJ)": 0.53, "r²SCAN-D4": 0.45, "B2GP-PLYP-D3(BJ)": 0.58, "CCSD(T)": 0.66}, {"member": "e⁻ + Ge(OH)4 → Ge(OH)3 + OH⁻ (X = OH, hydroxo)", "ωB97M-V": 2.71, "PBE0-D3(BJ)": 2.71, "r²SCAN-D4": 2.63, "B2GP-PLYP-D3(BJ)": 2.73, "CCSD(T)": 2.83}], "agreement": {"margin": 0.05, "all methods": {"on_each_member's_sign": {"agree": 5, "disagree": 0}, "on_each_pair's_order": {"agree": 9, "disagree": 0, "too_close_to_tell": 1}}, "PBE0-D3(BJ) against ωB97M-V": {"on_each_member's_sign": {"agree": 5, "disagree": 0}, "on_each_pair's_order": {"agree": 9, "disagree": 0, "too_close_to_tell": 1}, "mean_difference": 0.016, "mean_absolute_difference_as_percent_of_the_mean_size": 1.2, "mean_absolute_difference_in_changes_between_members_as_percent_of_their_mean_size": 3.3}, "r²SCAN-D4 against ωB97M-V": {"on_each_member's_sign": {"agree": 5, "disagree": 0}, "on_each_pair's_order": {"agree": 9, "disagree": 0, "too_close_to_tell": 1}, "mean_difference": -0.074, "mean_absolute_difference_as_percent_of_the_mean_size": 3.2, "mean_absolute_difference_in_changes_between_members_as_percent_of_their_mean_size": 2.5}, "B2GP-PLYP-D3(BJ) against ωB97M-V": {"on_each_member's_sign": {"agree": 5, "disagree": 0}, "on_each_pair's_order": {"agree": 9, "disagree": 0, "too_close_to_tell": 1}, "mean_difference": 0.086, "mean_absolute_difference_as_percent_of_the_mean_size": 3.8, "mean_absolute_difference_in_changes_between_members_as_percent_of_their_mean_size": 7.8}, "CCSD(T) against ωB97M-V": {"on_each_member's_sign": {"agree": 5, "disagree": 0}, "on_each_pair's_order": {"agree": 9, "disagree": 0, "too_close_to_tell": 1}, "mean_difference": 0.14, "mean_absolute_difference_as_percent_of_the_mean_size": 6.1, "mean_absolute_difference_in_changes_between_members_as_percent_of_their_mean_size": 3.3}}}, {"quantity": "the threshold at 0 K of dissociative ionisation, in eV", "methods_and_checks": ["A threshold is the least energy that an electron has to bring for the parts at rest, with no barrier or resonance calculated, and a negative one means that the step gives out energy. Single points in PySCF, in a triple-zeta basis with diffuse functions (quadruple zeta for CCSD(T)), on ωB97X-D3(BJ) structures, with a shared spin–orbit shift and, unless the value is vertical, zero-point energy. A member may never have been made. Each ion has the lowest form that any start reached. Other isomers weren't searched for, and may lie lower. The check that follows covers only the members that are marked as within it. On 16 measured thresholds of dissociative ionisation (of halomethanes, three hydrides and three carbonyls), ωB97M-V is off by a mean of 0.25 eV (2.1%), which passes the limit of 3% that was set beforehand, as do its trends."], "members": [{"member": "e⁻ + GeH(OH)3 → Ge(OH)3⁺ + H + 2 e⁻ (X = H)", "ωB97M-V": 11.16, "PBE0-D3(BJ)": 11.07, "r²SCAN-D4": 11.13, "B2GP-PLYP-D3(BJ)": 11.11, "CCSD(T)": 11.22}, {"member": "e⁻ + GeMe(OH)3 → Ge(OH)3⁺ + CH3 + 2 e⁻ (X = Me)", "ωB97M-V": 11.16, "PBE0-D3(BJ)": 11.09, "r²SCAN-D4": 10.96, "B2GP-PLYP-D3(BJ)": 11.1, "CCSD(T)": 11.18}, {"member": "e⁻ + GeF(OH)3 → Ge(OH)3⁺ + F + 2 e⁻ (X = F)", "ωB97M-V": 13.12, "PBE0-D3(BJ)": 13.0, "r²SCAN-D4": 13.14, "B2GP-PLYP-D3(BJ)": 13.12, "CCSD(T)": 13.23}, {"member": "e⁻ + GeCl(OH)3 → Ge(OH)3⁺ + Cl + 2 e⁻ (X = Cl)", "ωB97M-V": 11.78, "PBE0-D3(BJ)": 11.77, "r²SCAN-D4": 11.82, "B2GP-PLYP-D3(BJ)": 11.73, "CCSD(T)": 11.8}, {"member": "e⁻ + Ge(OH)4 → Ge(OH)3⁺ + OH + 2 e⁻ (X = OH, hydroxo)", "ωB97M-V": 12.11, "PBE0-D3(BJ)": 12.0, "r²SCAN-D4": 12.04, "B2GP-PLYP-D3(BJ)": 12.11, "CCSD(T)": 12.23}], "agreement": {"margin": 0.05, "all methods": {"on_each_member's_sign": {"agree": 5, "disagree": 0}, "on_each_pair's_order": {"agree": 9, "disagree": 0, "too_close_to_tell": 1}}, "PBE0-D3(BJ) against ωB97M-V": {"on_each_member's_sign": {"agree": 5, "disagree": 0}, "on_each_pair's_order": {"agree": 9, "disagree": 0, "too_close_to_tell": 1}, "mean_difference": -0.08, "mean_absolute_difference_as_percent_of_the_mean_size": 0.7, "mean_absolute_difference_in_changes_between_members_as_percent_of_their_mean_size": 5.3}, "r²SCAN-D4 against ωB97M-V": {"on_each_member's_sign": {"agree": 5, "disagree": 0}, "on_each_pair's_order": {"agree": 9, "disagree": 0, "too_close_to_tell": 1}, "mean_difference": -0.048, "mean_absolute_difference_as_percent_of_the_mean_size": 0.6, "mean_absolute_difference_in_changes_between_members_as_percent_of_their_mean_size": 11.7}, "B2GP-PLYP-D3(BJ) against ωB97M-V": {"on_each_member's_sign": {"agree": 5, "disagree": 0}, "on_each_pair's_order": {"agree": 9, "disagree": 0, "too_close_to_tell": 1}, "mean_difference": -0.032, "mean_absolute_difference_as_percent_of_the_mean_size": 0.3, "mean_absolute_difference_in_changes_between_members_as_percent_of_their_mean_size": 3.5}, "CCSD(T) against ωB97M-V": {"on_each_member's_sign": {"agree": 5, "disagree": 0}, "on_each_pair's_order": {"agree": 9, "disagree": 0, "too_close_to_tell": 1}, "mean_difference": 0.066, "mean_absolute_difference_as_percent_of_the_mean_size": 0.6, "mean_absolute_difference_in_changes_between_members_as_percent_of_their_mean_size": 6.0}}}, {"quantity": "the threshold at 0 K of dissociative attachment, with the electron on what remains, in eV", "methods_and_checks": ["A threshold is the least energy that an electron has to bring for the parts at rest, with no barrier or resonance calculated, and a negative one means that the step gives out energy. Single points in PySCF, in a triple-zeta basis with diffuse functions (quadruple zeta for CCSD(T)), on ωB97X-D3(BJ) structures, with a shared spin–orbit shift and, unless the value is vertical, zero-point energy. A member may never have been made. Each ion has the lowest form that any start reached. Other isomers weren't searched for, and may lie lower. Thresholds of attachment aren't checked against measurements."], "members": [{"member": "e⁻ + GeH(OH)3 → Ge(OH)3⁻ + H (X = H)", "ωB97M-V": 0.93, "PBE0-D3(BJ)": 0.98, "r²SCAN-D4": 0.98, "B2GP-PLYP-D3(BJ)": 1.0, "CCSD(T)": 1.08}, {"member": "e⁻ + GeMe(OH)3 → Ge(OH)3⁻ + CH3 (X = Me)", "ωB97M-V": 0.93, "PBE0-D3(BJ)": 1.01, "r²SCAN-D4": 0.82, "B2GP-PLYP-D3(BJ)": 0.99, "CCSD(T)": 1.04}, {"member": "e⁻ + GeF(OH)3 → Ge(OH)3⁻ + F (X = F)", "ωB97M-V": 2.89, "PBE0-D3(BJ)": 2.92, "r²SCAN-D4": 3.0, "B2GP-PLYP-D3(BJ)": 3.01, "CCSD(T)": 3.09}, {"member": "e⁻ + GeCl(OH)3 → Ge(OH)3⁻ + Cl (X = Cl)", "ωB97M-V": 1.55, "PBE0-D3(BJ)": 1.68, "r²SCAN-D4": 1.68, "B2GP-PLYP-D3(BJ)": 1.63, "CCSD(T)": 1.66}, {"member": "e⁻ + Ge(OH)4 → Ge(OH)3⁻ + OH (X = OH, hydroxo)", "ωB97M-V": 1.87, "PBE0-D3(BJ)": 1.92, "r²SCAN-D4": 1.9, "B2GP-PLYP-D3(BJ)": 2.01, "CCSD(T)": 2.09}], "agreement": {"margin": 0.05, "all methods": {"on_each_member's_sign": {"agree": 5, "disagree": 0}, "on_each_pair's_order": {"agree": 9, "disagree": 0, "too_close_to_tell": 1}}, "PBE0-D3(BJ) against ωB97M-V": {"on_each_member's_sign": {"agree": 5, "disagree": 0}, "on_each_pair's_order": {"agree": 9, "disagree": 0, "too_close_to_tell": 1}, "mean_difference": 0.068, "mean_absolute_difference_as_percent_of_the_mean_size": 4.2, "mean_absolute_difference_in_changes_between_members_as_percent_of_their_mean_size": 4.7}, "r²SCAN-D4 against ωB97M-V": {"on_each_member's_sign": {"agree": 5, "disagree": 0}, "on_each_pair's_order": {"agree": 9, "disagree": 0, "too_close_to_tell": 1}, "mean_difference": 0.042, "mean_absolute_difference_as_percent_of_the_mean_size": 5.3, "mean_absolute_difference_in_changes_between_members_as_percent_of_their_mean_size": 11.5}, "B2GP-PLYP-D3(BJ) against ωB97M-V": {"on_each_member's_sign": {"agree": 5, "disagree": 0}, "on_each_pair's_order": {"agree": 9, "disagree": 0, "too_close_to_tell": 1}, "mean_difference": 0.094, "mean_absolute_difference_as_percent_of_the_mean_size": 5.8, "mean_absolute_difference_in_changes_between_members_as_percent_of_their_mean_size": 4.3}, "CCSD(T) against ωB97M-V": {"on_each_member's_sign": {"agree": 5, "disagree": 0}, "on_each_pair's_order": {"agree": 9, "disagree": 0, "too_close_to_tell": 1}, "mean_difference": 0.158, "mean_absolute_difference_as_percent_of_the_mean_size": 9.7, "mean_absolute_difference_in_changes_between_members_as_percent_of_their_mean_size": 6.4}}}]}